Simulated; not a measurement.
{"formula": "BaAgInGe2", "space_group": "I-4m2", "property": "plasma frequency and Fermi velocity", "method": {"name": "r²SCAN", "program": "The DFT code and BoltzTraP2 26.3.1", "known_error": "In our tests on 28 metals, its plasma frequencies missed the measured ones by 13% in the median and were mostly too high, most of all in the magnets Fe and FeSn, at 1.7 and 2.6 times the measured."}, "notes": ["BoltzTraP2 interpolated the bands from 2767 irreducible k-points. The sums over the Fermi surface are at 300 K, without spin–orbit coupling. The plasma frequency is Drude's, unscreened. All electrons are taken to have one mean free path λ, which isn't calculated. Correlations that make electrons heavier are left out."], "values": {"plasma_frequency_eV": 2.89, "rms_fermi_velocity_1e5_m_per_s": 6.14, "resistivity_times_mean_free_path_1e-16_ohm_m2": 39.2, "lowest_plasma_frequency_eV": 2.86, "highest_plasma_frequency_eV": 2.93, "resistivity_times_mean_free_path_along_best_axis_1e-16_ohm_m2": 36.4, "resistivity_times_mean_free_path_along_worst_axis_1e-16_ohm_m2": 40.7}, "structure": {"cell": {"a": 4.714, "c": 11.072}, "sites": [["Ba", "2a", 0, 0, 0], ["Ag", "2c", 0, 0.5, 0.25], ["In", "2d", 0, 0.5, 0.75], ["Ge", "4e", 0, 0, 0.3858]], "relaxed_in": "r²SCAN", "starting_structure": "a calculated one from the Alexandria database"}, "ground_state": {"method": "r²SCAN", "program": "dft", "energy_above_hull_meV_per_atom": 36, "magnetic_order": "none"}, "notes_on_the_results": {"notes": ["The plasma frequency is 2.86 eV in the ab plane and 2.93 along c, with a root mean square of 2.89. On their own k-mesh, these sums have 0.21 states per eV and atom at the Fermi level.", "The resistivity times λ is 40.7 × 10⁻¹⁶ Ω m² in the ab plane and 36.4 along c, with a harmonic mean of 39.2."]}, "run_times": {"this_property": ["r²SCAN single point with band energies, 6 runs (5 atoms, 400 k-points): from 20 s (bands at 66 k-points) to 49 s (bands at 320 k-points) on 4 vCPUs (AMD EPYC), summing to 3.6 min.", "r²SCAN single point with band energies, 3 runs (5 atoms, 400 k-points): from 11 s (bands at 399 k-points) to 45 s (bands at 2,767 k-points) on 16 vCPUs (AMD EPYC), summing to 78 s.", "BoltzTraP2, band interpolation and Boltzmann transport, 5 runs (5 atoms, 4 bands): from 5 s (66 irreducible k-points) to 61 s (2,767 irreducible k-points) on 4 vCPUs (AMD EPYC), summing to 88 s.", "Together these used 41 vCPU-minutes."]}}